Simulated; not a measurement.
{"fragment": "Ru(CH3)Cp(CO)2", "formula": "RuC8H8O2", "covered_by": "CH3*, 10 in the cell, or 6.3 a nm²", "abbreviations": {"Cp": "cyclopentadienyl, C5H5"}, "face": "Ru(0001)", "about": "Part of a network of reactions for the thermal atomic layer deposition of Ru on itself. The slab was cut from the crystal at rev-vdW-DF2's lattice (a = 2.711, c = 4.276 Å), and is 6.4 Å thick, with its lowest 50% of atoms held. In rev-vdW-DF2's tests of this slab with Cl, CO and an adatom, a finer k-mesh than the energies' moved an energy of adsorption by up to 0.01 eV (0.5%), a wider cell (where the site was the same) by 0.01 eV (0.6%), and more held layers by 0.07 eV (3.3%), where the percentages are of those energies' mean size.", "method": "Plane-wave PAW DFT in our DFT code. rev-vdW-DF2 made the structures and vibrations, from starts that learned potentials proposed, and r²SCAN+rVV10, optB88-vdW and RPBE are single points on those structures. optB88-vdW is close kin to rev-vdW-DF2, so their agreement shows little. RPBE has no dispersion, so it binds large fragments too weakly, to the slab and to each other. A star marks what is adsorbed. Energies are electronic, with no zero-point energy unless they say so. PET-MAD ran with D3 dispersion. The slab is Ru100, with its lowest 50 atoms held, in a cell of 1.59 nm² by 27.5 Å, with a dipole correction. Its k-mesh is 2×2 shifted for structures and 3×3 shifted for energies, which are extrapolated from a Gaussian smearing of 0.2 eV. Each energy had a search for lower electronic states. rev-vdW-DF2's also tested for a magnet, and the other methods have spin only where it found one. In a bond or a structure the slab's atoms are marked (s) and the layer's (l), and z is from the slab's highest atom under the layer alone. Atoms count as bonded within 1.22 times the sum of their covalent radii plus 0.1 Å, and hollows of different stacking aren't told apart. Wavenumbers are with the slab held still, so by the reduced mass the stretch of a bond to one of its atoms is too low, by up to about half where that atom is much the lighter. The layer is held still too, so the stretch of a heavy atom's bond to one of its light atoms can be several times too low. The layer's copies are spectators, and whatever the equation names is added to them. Every structure has that same count, which stay whole on the slab but are arranged anew, and its energy is taken against the layer alone, as its own search arranged it, which needn't be the lowest way. What is added can squeeze the spectators into the rest of a small cell, which can cost more than on a wide face at this coverage. Only a metal atom that is added, bare or in a complex, may bond to spectators, and not if one of its ligands is their like. Any other bond to one counts as another species, and so as another step. Whether such a layer would form, or last at a process's temperature, isn't tested here.", "the_layer_alone_in_rev-vdW-DF2": {"copies_by_their_bonds": {"C to 3 Ru": 7, "C to 1 Ru": 2, "C to 2 Ru": 1}}, "known_errors": ["Against 9 binding energies of H, O and small molecules on Ru, Rh and Ir, derived from measurements, the mean absolute error was 0.33 eV (29% of the mean size) in rev-vdW-DF2, 0.49 (43%) in r²SCAN+rVV10, 0.33 (29%) in optB88-vdW and 0.29 (25%) in RPBE. In rev-vdW-DF2, all of them were too strong. RPBE's error is mostly that of NH₃ and two alkanes, which it binds too weakly or not at all. In rev-vdW-DF2, 7 differences between them of over 0.2 eV (0.61 on average) were 25% off, and 100% had the right sign. So rev-vdW-DF2 missed our pass mark (0.2 eV and 25%, with differences under 50% off and 85% right in sign). Trends between faces are barely tested. No measured case had a halogen, a precursor or a large ligand, or was on Mo or a compound.", "In all 26 whole reactions that were checked against tabulated enthalpies (of metal halides, carbonyls and RuO₄), all four methods put the way from the gaseous precursor to the film too far uphill, by a mean 1.6 to 1.9 eV a molecule (47% to 57% of the mean size). Their spread doesn't show this error, and how it's shared among the steps is unknown.", "That check is of clean faces. Among spectators only two values were checked, water's binding among O on Ru and CO's barrier to burning among O on Rh (with 0.44 of a layer, against the measured 0.5), and the mean absolute error was 0.18 eV (20% of the mean size) in rev-vdW-DF2, 0.33 (37%) in r²SCAN+rVV10, 0.18 (21%) in optB88-vdW and 0.27 (30%) in RPBE. These are too few for a pass.", "A lower arrangement may exist. A fragment that is no step's reactant has seldom had such a start.", "Of 161 random states and tops on covered faces, a search twice as long from another seed found one lower by over 0.1 eV for 29 (18%), by 1.12 eV at most, and only a higher one for 25. It found one for 1 of the 2 that had none.", "In 14 random cases with no spin in the narrower cells, VASP's r²SCAN+rVV10 gave the saddles' heights over their two ends within 0.008 eV of this program's on average (1.0% of their mean size), and 0.04 eV at worst."], "search": "The learned potential PET-MAD relaxed 56 starts, and then 32 changes to the lowest. The starts brought the free molecule down onto the layer or into a hole in it, or took its poses from the clean face, so a lower form may lie behind a barrier. Another learned potential relaxed the lowest again. DFT relaxed 6 of the proposed structures.", "reaction": "Ru(CH3)Cp(CO)2(g) → Ru(CH3)Cp(CO)2*", "its_energy_eV": {"covered": {"rev-vdW-DF2": -1.22, "r²SCAN+rVV10": -1.62, "optB88-vdW": -1.38, "RPBE": 1.75, "range": "3.37 eV, 226% of their mean size (0.40 eV without RPBE)", "signs": "differ, but only by RPBE's"}, "clean": {"rev-vdW-DF2": -2.83, "r²SCAN+rVV10": -3.33, "optB88-vdW": -2.64, "RPBE": -0.42}}, "rise_from_the_clean_face_eV": {"rev-vdW-DF2": 1.6, "r²SCAN+rVV10": 1.72, "optB88-vdW": 1.26, "RPBE": 2.16, "range": "0.90 eV, 53% of their mean size (0.46 eV without RPBE)", "signs": "agree"}, "in_rev-vdW-DF2": {"bonded": "Ru to 3 Ru; C to 3 Ru (×2); O to 1 Ru (×2)", "bonded_on_the_clean_face": "Ru to 3 Ru; C to 3 Ru (×2); O to 1 Ru (×2)", "bonds_to_the_slab_Å": {"Ru1–Ru(s)": [2.84, 2.84, 2.91], "C16–Ru(s)": [2.11, 2.2, 2.29], "O17–Ru(s)": [2.13], "C18–Ru(s)": [2.09, 2.21, 2.33], "O19–Ru(s)": [2.16]}, "own_bonds_Å": {"Ru1–C2": 2.18, "Ru1–C6": 2.35, "Ru1–C8": 2.33, "C6–C8": 1.43, "Ru1–C10": 2.25, "C8–C10": 1.42, "Ru1–C12": 2.25, "C10–C12": 1.45, "Ru1–C14": 2.33, "C6–C14": 1.43, "C12–C14": 1.41, "Ru1–C16": 1.99, "C16–O17": 1.26, "Ru1–C18": 2.0, "C18–O19": 1.26}, "bader_charge_e": -1.01, "bader_charges_e": {"Ru1": 0.7, "C2": -0.14, "C6": -0.11, "C8": -0.08, "C10": -0.09, "C12": -0.09, "C14": -0.09, "C16": 0.34, "O17": -1.07, "C18": 0.34, "O19": -1.07}, "work_function_eV": {"the_layer_alone": 3.97, "with_it": 3.97}, "wavenumbers_cm-1": "60 80 85 101 106 139 155 187 196 251 262 280 301 311 315 329 363 379 412 433 488 510 564 569 606 779 790 808 809 814 823 834 887 891 984 994 1046 1048 1113 1184 1236 1337 1348 1357 1368 1399 1403 1419 1431 2975 3048 3073 3096 3146 3154 3163 3168", "to_the_nearest_spectators_Å": ["H9–H(l) 2.00", "H15–H(l) 2.01", "H7–H(l) 2.04"], "structure_Å": "Ru1 0.00 0.00 2.42; C2 1.64 1.02 3.43; H3 1.21 1.79 4.08; H4 2.29 1.50 2.69; H5 2.21 0.28 4.00; C6 -1.97 -1.15 3.00; H7 -2.70 -1.59 2.32; C8 -0.85 -1.83 3.57; H9 -0.54 -2.85 3.35; C10 -0.19 -0.94 4.45; H11 0.69 -1.17 5.05; C12 -0.92 0.30 4.45; H13 -0.69 1.18 5.04; C14 -2.02 0.16 3.57; H15 -2.74 0.94 3.34; C16 -0.03 1.77 1.51; O17 0.01 2.93 2.02; C18 1.51 -0.96 1.53; O19 2.52 -1.53 2.04; Ru(s) 0.17 -1.51 0.02; Ru(s) -1.22 0.89 0.01; Ru(s) 1.53 0.87 0.10; Ru(s) 0.16 3.28 -0.08; Ru(s) 2.94 -1.47 -0.07; H(l) -1.02 -4.15 1.90; H(l) -4.20 0.52 2.03; H(l) -4.30 -2.82 2.58"}, "doubts": ["Some of these results are doubtful; see the notes after them."], "notes_on_the_results": {"doubts": ["On PET-MAD 16 of 112 starts of Ru(CH3)Cp(CO)2* on the clean face broke up, so it may split as it lands. Its state is only the lowest that stayed whole."]}, "run_times": ["a search for a fragment's layers with the learned potential PET-MAD (200 atoms): 6,570 s on 16 vCPUs (AMD EPYC).", "anneals by molecular dynamics, and relaxations with a learned potential, and not DFT (140 atoms): 137 s on one shared H100.", "relaxations with a learned potential, and not DFT, 2 runs (140 to 159 atoms): 2 s each on one shared H100.", "rev-vdW-DF2 relaxation of a slab in our DFT code, 11 runs (140 to 159 atoms): 140 to 1,245 s each on 16 vCPUs (AMD EPYC, Intel Xeon).", "rev-vdW-DF2 single point on a slab in our DFT code, with a search for lower electronic states, 5 runs (140 to 159 atoms): 84 to 1,456 s each on 16 vCPUs (AMD EPYC, Intel Xeon).", "a search for a fragment's poses with the learned potential PET-MAD (119 atoms): 1,992 s on 16 vCPUs (Intel Xeon).", "a search for a fragment's poses among spectators with the learned potential PET-MAD (159 atoms): 2,092 s on 16 vCPUs (Intel Xeon).", "r²SCAN+rVV10 single point on a slab in our DFT code, with a search for lower electronic states, 3 runs (140 to 159 atoms): 389 to 993 s each on 16 vCPUs (AMD EPYC, Intel Xeon).", "optB88-vdW single point on a slab in our DFT code, with a search for lower electronic states, 3 runs (140 to 159 atoms): 170 to 218 s each on 16 vCPUs (AMD EPYC, Intel Xeon).", "RPBE single point on a slab in our DFT code, with a search for lower electronic states, 3 runs (140 to 159 atoms): 112 to 198 s each on 16 vCPUs (AMD EPYC, Intel Xeon).", "rev-vdW-DF2 force constants of an adsorbate by finite differences in our DFT code, 4 runs (159 atoms): 1,466 to 3,812 s each on 16 vCPUs (Intel Xeon).", "rev-vdW-DF2 relaxation with a molecule's height held in our DFT code, with the learned potential PET-MAD choosing the steps (159 atoms): 827 s on 16 vCPUs (Intel Xeon)."]}